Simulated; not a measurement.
{"formula": "ZrRh3", "space_group": "Pm-3m", "property": "sound speeds, the Debye temperature, and rough estimates of the thermal conductivity", "method": {"name": "Christoffel's equation for sound, starting from the crystal as relaxed in optB88-vdW", "program": "VASP 6.6.1", "run_in": "optB88-vdW", "by_quantity": ["Debye temperature, longitudinal speed of sound, transverse speed of sound: optB88-vdW, from the elastic constants"], "in_general": "The elastic constants, from strained cells in the ground state's own method, give the speeds and the Debye temperature. Cahill's model gives the conductivity of a glass, and Slack's formula a rough one for the crystal, with no scattering calculated and the anharmonicity guessed from Poisson's ratio. In our test on 51 measured crystals, with r²SCAN's elastic constants, Slack's was typically off by a factor of 2.6, either way. The ground state's own program gives the stresses. Our own scripts fit the elastic constants to them, and apply the published formulas."}, "values": {"longitudinal_sound_speed_of_a_polycrystal_in_km/s": 5.83, "shear_sound_speed_of_a_polycrystal_in_km/s": 3.22, "Debye_mean_of_the_sound_speeds_in_km/s": 3.57, "highest_sound_speed_in_any_direction_in_km/s": 6.12, "lowest_sound_speed_in_any_direction_in_km/s": 2.72, "acoustic_impedance_of_a_polycrystal_in_MRayl": 62.6, "Debye_temperature_from_the_elastic_constants_in_K": 427, "least_lattice_thermal_conductivity_at_300_K_by_Cahill's_model_in_W/(m_K)": 0.96, "lattice_thermal_conductivity_at_300_K_by_Slack's_formula_in_W/(m_K)": null}, "structure": {"cell": {"a": 3.954}, "sites": [["Zr", "1a", 0, 0, 0], ["Rh", "3c", 0, 0.5, 0.5]], "relaxed_in": "optB88-vdW", "starting_structure": "a measured one from the Crystallography Open Database"}, "notes_on_the_results": {"notes": ["Sound, from the elastic constants by VASP's optB88-vdW: in a polycrystal 5.83 km/s lengthwise and 3.22 in shear, from a bulk modulus of 216 GPa, a shear modulus of 112 GPa and a density of 10.74 g/cm³. Its acoustic impedance is 62.6 MRayl.", "The three waves' speeds in km/s are 5.48, 3.61 and 3.61 along a. Over all directions they range from 2.72 to 6.12.", "Debye temperature: 427 K, from a mean speed of 3.57 km/s, which is over the single crystal's directions and weights the slowest waves most.", "Cahill's model gives 0.96 W/(m K) at 300 K for the conductivity that its lattice would have as a glass, which is roughly the least that it could have.", "In optB88-vdW it is a metal, whose electrons carry and scatter heat, so Slack's estimate is left out."]}, "run_times": {"this_calculation": ["The learned potential PET-OMat, finite-difference Hessian to precondition DFT's relaxation, 2 runs (4 atoms): 1 s each on 4 vCPUs (Intel Xeon).", "VASP, optB88-vdW relaxation in a fixed cell for the elastic constants, 2 runs (4 atoms, 19×19×19 k-mesh, 1 step): 6.2 to 6.4 min each on 16 vCPUs (AMD EPYC).", "Together these used 3.4 vCPU-hours."]}}